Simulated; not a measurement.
{"formula": "Cu3Zn", "space_group": "I4/mmm", "property": "optical response and colour of a metal", "method": {"name": "r²SCAN", "program": "dft", "known_error": "In our tests on 21 metals, its reflectance near 633 nm missed the measured one by 4 percentage points in the median, but by 19 to 28 in copper, TiN and AuAl₂, and in an earlier test by 38 in VN."}, "notes": ["The spectrum is that of independent particles, without local fields or spin–orbit coupling. The free electrons' damping isn't calculated, but taken as 0.1 eV. The transitions between bands are smeared by 0.1 eV, and their lifetimes, which would smooth peaks and dips, are left out.", "A reflectance is a flat surface's at normal incidence, and the colour is that of its mirror reflection in daylight. They and ε are means over polarisations. The film is free-standing and has that mean ε, and the sunlight is AM1.5G. The sphere is far smaller than the wavelength, and a value for a range is a mean over photon energy. The dip is the lowest clear local minimum from 390 to 750 nm, and its place is only rough.", "r²SCAN puts the filled d bands of Cu too high, so any transitions from them begin too low, in a true metal by some tenths of an eV.", "The lowest plasmon is taken as the first energy at which ε₁ rises through zero with an ε₂ under 2, or under 5 if that zero is sharp. The strongest peak of energy loss can lie far higher. Over 8 eV ε₁ often grazes zero, so the plasmon can be many eV wide, and another zero could have counted. Its energy hasn't been tested against measurement."], "values": {"unscreened_plasma_energy_of_free_electrons_eV": 9.5, "least_unscreened_plasma_energy_over_polarisations_eV": 9.39, "polarisation_of_plasmon_and_onset": "none, as they are those of the mean ε", "lowest_plasmon_eV": 10.53, "interband_onset_eV": null, "reflectance_percent": {"450 nm": 51, "550 nm": 77, "633 nm": 93, "650 nm": 94}, "permittivity_at_633_nm": {"ε1": -15, "ε2": 2.4}, "dip_in_reflectance": {"wavelength_nm": 410, "reflectance_percent": 38}, "interband_ε2": {"0.5 eV": 11, "0.75 eV": 3.1, "1 eV": 1.5, "1.25 eV": 1.0, "1.5 eV": 0.77, "2 eV": 1.4, "3 eV": 6.0, "5 eV": 6.0}, "plasmonic_quality_−ε1/ε2_at_633_nm": 6.3, "colour_CIELAB": {"L*": 90, "a*": 3, "b*": 23, "C*": 23}, "sunlight_absorbed_by_an_opaque_piece_percent": 16, "daylight_through_a_10_nm_film_percent": 53, "width_of_hyperbolic_range_eV": 0.0, "absorption_of_a_small_sphere_in_water_um2_per_um3": {"400 to 700 nm": 32, "700 to 1350 nm": 0.49}, "mean_interband_ε2_from_800_to_2500_nm": 2.5}, "structure": {"cell": {"a": 3.634, "c": 7.218}, "sites": [["Cu", "2a", 0, 0, 0], ["Cu", "4d", 0, 0.5, 0.25], ["Zn", "2b", 0, 0, 0.5]], "relaxed_in": "r²SCAN", "starting_structure": "a calculated one from the Alexandria database"}, "ground_state": {"method": "r²SCAN", "program": "dft", "energy_above_hull_meV_per_atom": 0, "magnetic_order": "none"}, "notes_on_the_results": {"notes": ["The free electrons' plasma energy is 9.50 eV (9.4 across c and 9.7 along c). With the transitions between bands, the lowest plasmon lies at 10.53 eV, where the mean ε₁ rises through zero and ε₂, with the free electrons' part, is 1.7.", "Up to 8 eV, the mean ε₂ of the transitions between bands has a local peak of 8.8 at 3.4 eV. It is already over 1 at 0.3 eV, the lowest energy that is looked at, so no onset is given. But it falls under 1 higher up. Counting only energies below 5 eV, it stays there longest from 1.25 eV, and that stretch ends at 1.92 eV. A clear window, in which it stays under 1 just above the plasmon, is looked for only where the plasmon lies under 5 eV.", "At 633 nm, depending on the polarisation, it reflects 92% across c and 94% along c, a contrast of 2 points.", "Between 0.5 and 5 eV, a small sphere of it in water absorbs with its most prominent peak at 2.84 eV, where its cross-section for each volume is 53 μm² per μm³ and ε is −2.9 + 5.6i. By 5 eV that cross-section has risen further, to 87. The sphere's plasmon needs ε₁ near −3.5 and a small ε₂."]}, "run_times": {"this_property": ["r²SCAN single point with independent-particle optics (4 atoms, 1,152 k-points, 288-point k-mesh for the optics, 53 bands, k·p interpolation between the k-points): 37 s on 4 vCPUs (Intel Xeon)."]}}